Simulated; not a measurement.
{"film": "amorphous In–Ga–Sn–Zn oxide (In:Ga:Sn:Zn = 2:1:1:2)", "defect": "a proton", "series": "Protons in whole cells of amorphous oxides, from film to film", "method": "Plane-wave PAW DFT in our DFT code, at the one k-point (¼, ¼, ¼) and at the film's own fixed lattice. r²SCAN found the structures, with the middle of a smooth cutoff at 330 eV in the searches and then at 540 eV. HSE06, DD-PBE0 and HISS are single points at those structures, at 510 eV. DD-PBE0 has 1/ε∞ = 0.259 of exact exchange, by the film's calculated ε∞, and HISS is a double range-separated hybrid. An even number of electrons was relaxed without spin, and then tested for a lower magnetic state in r²SCAN, but not in the hybrids. \"HSE06, relaxed\" has each structure converged again in HSE06. The search alone was at the k-point (½, ½, ½). A site is named by the metals about its O in the perfect film. The proton was relaxed from three starts on every O, and from more on the lower ones, with no anneal of the film. The hydride was relaxed in holes throughout the cell, and again about the lowest. A minimum or a hop wasn't kept if its atoms that move over 0.5 Å are 20 or more, and form a chain across the cell, and so join their own images. A glass can relax for good when it's disturbed. So at low or limiting minima the defect was undone and the film relaxed, and any gain of over 0.05 eV was added back there, and at each minimum that is nearer to that film than to the first. That test can miss a gain, so a low site may still owe some of its depth to one. It can also find a gain that a form hadn't taken, which puts that form too high. At −1, H was also searched throughout the cell as a hydroxyl beside two electrons that metals trap, mostly by drawing two metals together as the O between them made way, or by making room for a lone pair on any Sn, Sb or Ge. That search was at (¼, ¼, ¼), and passed over any form whose undoing left the glass itself lower. Each such form has its own correction for images. It had no hops, so how fast it arises is unknown. Hops between those minima were then tried in rounds, the likeliest to carry the flow first, by nudged elastic bands or from guessed saddles, and each saddle was converged and relaxed down both sides. It gets the lesser of their gains, and lies no lower than either. A converged elastic band also joins its own ends, at its top, and a low one that failed to was run longer, with twice the images. A band can step over a narrow saddle or a gain, or pass through a minimum or a hop that spans the cell, and so may join its ends too low. The search paired only minima whose O lie within 3.5 Å in the perfect film, and tried at most two hops between two O. But the film can shift two O together, so a last stage also allowed pairs whose O lie further apart, and any hop that was guessed to be low. It tried those that were likely to lower the way across, in up to six rounds. The long-range barrier is the top of the lowest way that was found from a site to its own periodic image, over the cell's lowest site, without the zero-point energy. The diffusivity D is that of one defect in equilibrium on the whole periodic network, as the mean of three axes. The search aims at the lowest way in any direction, so D is often that of one channel, which repeats from cell to cell. Rates are from harmonic transition-state theory with quantum modes and no thermal expansion, times Skodje and Truhlar's tunnelling factor for a parabolic barrier. A prefactor is one saddle's rate divided by exp(−barrier/kT), so it includes the zero-point energy, which the barrier leaves out. Every method's rate has r²SCAN's prefactor, in which any other mode within 15 cm⁻¹ of zero counts as 15. The modes are the whole cell's, at the search's settings. A site's share of the time includes its vibrations' free energy, and a rate from the lowest site counts only for that site's share. Only the sites and saddles that matter most were converged at 540 eV, and have their own hybrids and modes. The rest keep the search's energies, moved as those moved on average, though a hybrid can reorder them by a few tenths of an eV. A step's free energy is never taken as lower than that of either end. Where unconverged minima more than halved D in that way, the weightiest were converged too. A missed hop would make D too low, and a missed deeper site too high. A real film also has rarer and deeper sites than one cell, and other defects that trap, so fewer defects should move more slowly there. A formation energy has the Fermi level at the same method's conduction edge, with the atoms at rest, counts O from ½O₂ and H from ½H₂, and has Kumagai and Oba's correction for a charge's images, as the mean over the cell's converged structures at that charge. The level is the Fermi level at which the lowest forms that were found at the two charges tie, wherever they lie in the cell. It's counted from that edge, so one in the gap is negative. D at the edge is for the Fermi level at the conduction edge, if the proton freely becomes the cell's lowest hydride or, where that was searched, its lowest hydroxyl beside two trapped electrons, which are assumed not to move. It counts H's own three modes in each. A hydride can in fact hop, which may raise it by several decades where the (+1/−1) level is in the gap, while a lower form at −1 would lower it. A metal counts as bonded to O and to H within 2.65 and 2.45 Å for In, 2.35 and 2.2 Å for Ga, 2.6 and 2.35 Å for Sn and 2.5 and 2.25 Å for Zn. A bond to O is broken or made if it passes that by 0.15 Å on both sides.", "film's_making": "The film is modelled by 6 cubic and periodic cells of 145 atoms, with no surface and no hydrogen of their own. They're fully oxidised (In at +3, Ga at +3, Sn at +4, Zn at +2), so no cation dopes them, and they have no carriers. A learned potential cooled each from a melt, at 30 K/ps from 1,900 to 700 K, at no pressure. Its cations began mixed at random, and cells so small can't show whether they would separate. 1 more of this film's cells was dropped for beginning to crystallise. r²SCAN relaxed the cells to zero pressure, though a cube keeps a shear stress, mostly of 1 to 2 GPa, and aged them: it put a vacancy (neutral, and +2) or a proton at each O, or a hydride beside each metal atom, relaxed, undid that and relaxed again, and kept forms that were over 0.04 eV lower with no O–O or metal–metal bond. A wider search can still find lower ones. A sputtered or ALD film isn't made so, and its structure may differ.", "known_errors": "The following tests are of the same methods in amorphous In–Ga–Zn oxides, and not in this film. In six cells of different compositions, r²SCAN's search went on with more starts at every O and about 70% more hops, but within its limits on which minima it pairs. That moved the barrier by at most 0.04 eV (3%), and D at 300 °C by at most 0.4 of a decade. An anneal by a learned potential, of 32 ps at up to 900 K, then led to a deeper site in two, by 0.12 and 0.18 eV (9 and 15% of the barrier, and about a decade in D), or in all six, by up to 0.5, if changes that span the cell count. In 14 cells the lowest site and the two weightiest saddles were converged again in a cell eight times as large, in r²SCAN at the lower cutoff and with no new search. The heights of 27 saddles moved by 0.12 eV (root mean square; 9% of the mean barrier), and by up to 0.3, while 1 didn't converge. None of those cells was of lowered density. Some of a site's depth in a hybrid may be a gain of the film's that r²SCAN lacks. The remaining tests were of single hops in such films. At the full cutoff and with opposite finite differences, 12 hops' r²SCAN prefactors moved by 0.08 of a decade (root mean square; 20%), but the harmonic approximation itself wasn't tested. At the same structures, 31 r²SCAN barriers differed in VASP by 0.05 eV (root mean square; 6%). Against the RPA at the same structures, 36 barriers of defects with H were on average 12% lower in r²SCAN, and 7 to 8% in HSE06 and DD-PBE0, while HISS's scattered by 12%. For 24 of bare vacancies, the root mean square difference was 5% in HSE06 and DD-PBE0, 10% in r²SCAN and 14% in HISS.", "lab_check": "Nothing that this method gives for defects in this film has been checked against measurements. Against six measured amorphous oxides with Sn or Mg, HSE06's gaps were on average 31% too narrow, and HISS's and DD-PBE0's 12 and 15% off (root mean squares). What follows is of the same method in oxides of In, Ga and Zn alone. For H⁺ in crystalline In₂O₃, HSE06's diffusivity at 450 °C was 6 times the measured one, within our bar of 30 times, but its activation energy was 44% (0.21 eV) too high, which misses our bar of 25%. In amorphous InGaZnO₄, HSE06's diffusivity (a geometric mean of eight cells) was off from four measured ones by a factor of 12 (from the logarithms' root mean square), within the bar of 30, being about 12 times too low at 100 °C and 19 times too high at 400. Its activation energy was 54% (0.44 eV) over the slope through those four, which misses the bar of 25%, and the other methods' were 46 to 68% over. The search was widened after the first comparison, in which HSE06 had a factor of 14 and 61%. The four are from one study, by way of a later paper's figure, of films rich in H whose ratio we took to be 1:1:1, and don't lie on one line: deuterium's slope up to 200 °C is 0.89 eV, and H's from 300 °C is 1.29. In crystalline ZnO, where we set no bar as measured slopes disagree, HSE06's diffusivity at 300 °C was about 85 times two measured ones, which traps may lower. Models of films' anneals and transistors' drift that were built on like calculations have missed their tests against measurements.", "cell": {"name": "cell 5", "atoms": "In20 Ga10 Sn10 Zn20 O85", "side_Å": 12.12, "film's_density_g/cm³": 6.36, "defects_per_cm³": "6e+20"}, "search": "387 relaxations and 360 tried hops gave 340 minima and 280 saddles that were kept. Of those, 7 sites and 8 tops were converged at 540 eV and kept, which in r²SCAN at 300 °C have 92% of the defect's time and 86% of the resistance. The main ones are given.", "lowest_sites": [{"site": "O 121 (In3Zn)", "hydrogen": [{"nearest_O_Å": 0.982, "next_O_Å": 1.95, "between_those_O_Å": 2.77, "nearest_O's_metals": "Zn at 2.10 Å (4 O), In at 2.15 Å (5 O), In at 2.22 Å (6 O)", "Bader_charge_e": 0.63}], "film's_change": {"furthest_move": "Zn by 1.34 Å", "move_over_0.5_Å": "2 Zn, 2 In, 7 O and 1 Ga", "bonds_broken": "5 In–O, 2 Ga–O and 3 Zn–O", "bonds_made": "3 In–O and 3 Zn–O"}, "over_the_lowest_eV": {"r²SCAN": 0.0, "HSE06": 0.0, "DD-PBE0": 0.0, "HISS": 0.0, "HSE06, relaxed": 0.0}, "share_of_the_defect's_time_in_r²SCAN": {"100 °C": "11%", "400 °C": "5%"}}, {"site": "O 107 (In2SnZn)", "hydrogen": [{"nearest_O_Å": 0.998, "next_O_Å": 1.64, "between_those_O_Å": 2.62, "nearest_O's_metals": "Zn at 2.05 Å (5 O), In at 2.16 Å (6 O)", "Bader_charge_e": 0.61}], "film's_change": {"furthest_move": "Zn by 0.83 Å", "move_over_0.5_Å": "1 Zn and 1 O", "bonds_broken": "1 In–O, 2 Sn–O and 1 Zn–O", "bonds_made": "1 Zn–O"}, "over_the_lowest_eV": {"r²SCAN": 0.02, "HSE06": 0.09, "DD-PBE0": 0.09, "HISS": 0.26, "HSE06, relaxed": 0.07}, "share_of_the_defect's_time_in_r²SCAN": {"100 °C": "20%", "400 °C": "10%"}}, {"site": "O 99 (In2SnZn)", "hydrogen": [{"nearest_O_Å": 0.986, "next_O_Å": 1.75, "between_those_O_Å": 2.7, "nearest_O's_metals": "Sn at 2.14 Å (6 O), Zn at 2.29 Å (5 O), In at 2.36 Å (7 O)", "Bader_charge_e": 0.61}], "film's_change": {"furthest_move": "In by 0.95 Å", "move_over_0.5_Å": "1 In and 2 O", "bonds_broken": "3 In–O", "bonds_made": "3 In–O"}, "over_the_lowest_eV": {"r²SCAN": 0.13, "HSE06": 0.31, "DD-PBE0": 0.32, "HISS": 0.63, "HSE06, relaxed": 0.3}, "share_of_the_defect's_time_in_r²SCAN": {"100 °C": "26%", "400 °C": "47%"}}], "lowest_way_across_in_r²SCAN": {"steps": 20, "sites": "O 143 (InGaSn), O 109 (In2SnZn), O 136 (SnZn2), O 99 (In2SnZn), O 133 (In3Zn), O 108 (Sn2Zn), O 86 (In3Zn), O 143 (InGaSn)"}, "limiting_steps": [{"step": "the proton moves to another O, with its O–H bond whole at the top", "top": "a saddle", "sites": ["In2SnZn", "SnZn2"], "H_moves_Å": 2.92, "film's_change": {"furthest_move": "O by 0.52 Å", "move_over_0.5_Å": "1 O", "bonds_broken": "1 Zn–O", "bonds_made": "1 In–O"}, "hydrogen": [{"nearest_O_Å": 0.959, "next_O_Å": 2.42, "between_those_O_Å": 3.28, "nearest_O's_metals": "Zn at 1.92 Å (4 O), Sn at 2.09 Å (6 O)", "Bader_charge_e": 0.58}], "atoms_within_3.5_Å_of_the_moving_H_xyz": "H 0.00 0.00 0.00; O -0.43 -0.85 -0.02; Zn 0.20 2.24 0.04; O 1.73 1.41 0.95; Zn -1.35 -1.86 1.33; O -0.85 2.08 -1.53; Sn -0.66 -2.21 -1.60; O -2.85 0.78 0.37; O 1.95 -2.21 1.05; Zn -0.07 1.11 -2.96; O -0.85 2.69 1.65; O -0.60 -0.83 -3.13; In 2.56 -0.35 2.11; Zn 2.89 -1.69 -0.59; O 1.32 -2.71 -1.58; O -0.67 -3.36 0.17", "imaginary_wavenumber_cm⁻¹": 574, "over_the_lowest_site_eV": {"r²SCAN": 1.21, "HSE06": 1.39, "DD-PBE0": 1.39, "HISS": 1.57, "HSE06, relaxed": 1.39}, "prefactor_from_r²SCAN's_lowest_site_THz": {"100 °C": 1000.0, "200 °C": 870.0, "300 °C": 810.0, "400 °C": 780.0}, "share_of_the_network's_resistance_in_r²SCAN": {"100 °C": "56%", "400 °C": "28%"}, "sets_the_barrier_in": ["HSE06, relaxed"]}, {"step": "the proton turns on its O", "top": "a saddle", "sites": ["Sn2Zn"], "H_moves_Å": 1.76, "film's_change": {"furthest_move": "O by 0.40 Å", "bonds_broken": "1 In–O, 1 Ga–O and 1 Zn–O", "bonds_made": "1 In–O"}, "hydrogen": [{"nearest_O_Å": 0.963, "next_O_Å": 2.54, "between_those_O_Å": 2.89, "nearest_O's_metals": "Sn at 2.09 Å (6 O), Sn at 2.15 Å (6 O)", "Bader_charge_e": 0.57}], "atoms_within_3.5_Å_of_the_moving_H_xyz": "H 0.00 0.00 0.00; O -0.61 0.71 0.22; In 0.45 -1.20 -2.12; Sn -0.95 0.57 2.28; O 0.37 -1.10 2.26; O 1.81 -1.75 -0.65; O -0.80 -2.40 -0.82; O 2.44 0.38 1.02; Ga 1.80 -1.60 1.17; O 1.61 0.68 -2.07; Sn -2.08 1.23 -1.25; Zn 2.23 1.64 -0.57; O -0.96 0.38 -2.69; O -2.51 -0.66 1.96; In -2.46 -2.14 0.42; O 0.39 2.15 2.51; O -0.94 3.08 -0.98; O -3.29 -0.40 -0.67", "imaginary_wavenumber_cm⁻¹": 402, "over_the_lowest_site_eV": {"r²SCAN": 1.21, "HSE06": 1.38, "DD-PBE0": 1.39, "HISS": 1.6, "HSE06, relaxed": 1.38}, "prefactor_from_r²SCAN's_lowest_site_THz": {"100 °C": 2300.0, "200 °C": 1900.0, "300 °C": 1800.0, "400 °C": 1800.0}, "share_of_the_network's_resistance_in_r²SCAN": {"100 °C": "31%", "400 °C": "18%"}}, {"step": "the proton moves to another O", "top": "a saddle", "sites": ["Sn2Zn", "In3Zn"], "H_moves_Å": 1.73, "film's_change": {"furthest_move": "O by 0.62 Å", "move_over_0.5_Å": "1 O and 1 In", "bonds_broken": "1 In–O", "bonds_made": "1 In–O and 1 Zn–O"}, "hydrogen": [{"nearest_O_Å": 1.193, "next_O_Å": 1.27, "between_those_O_Å": 2.45, "nearest_O's_metals": "Sn at 2.07 Å (6 O), Sn at 2.09 Å (6 O)", "Bader_charge_e": 0.59}], "atoms_within_3.5_Å_of_the_moving_H_xyz": "H 0.00 0.00 0.00; O -0.01 1.18 0.20; O -0.05 -1.19 -0.43; In 1.15 -0.31 -2.00; In -1.98 -1.36 0.37; Sn -0.31 1.29 2.25; O 1.07 -0.31 2.38; Sn -1.38 2.00 -1.15; O -1.92 0.08 1.99; O 2.55 -0.94 -0.60; Ga 2.43 -0.81 1.21; O -2.75 0.40 -0.68; O -0.28 1.21 -2.66; O 2.32 1.51 -2.05", "imaginary_wavenumber_cm⁻¹": 856, "over_the_lowest_site_eV": {"r²SCAN": 1.19, "HSE06": 1.39, "DD-PBE0": 1.4, "HISS": 1.65, "HSE06, relaxed": 1.39}, "prefactor_from_r²SCAN's_lowest_site_THz": {"100 °C": 11000.0, "200 °C": 4900.0, "300 °C": 3000.0, "400 °C": 2100.0}, "share_of_the_network's_resistance_in_r²SCAN": {"100 °C": "7%", "400 °C": "18%"}, "sets_the_barrier_in": ["HSE06", "DD-PBE0"]}, {"step": "the proton moves to another O", "top": "a saddle", "sites": ["In3Zn", "InGaSn"], "H_moves_Å": 1.59, "film's_change": {"furthest_move": "Zn by 1.25 Å", "move_over_0.5_Å": "1 Zn, 3 O and 1 In", "bonds_broken": "1 In–O and 2 Zn–O", "bonds_made": "2 In–O and 3 Zn–O"}, "hydrogen": [{"nearest_O_Å": 1.208, "next_O_Å": 1.25, "between_those_O_Å": 2.43, "nearest_O's_metals": "Ga at 1.87 Å (5 O), In at 2.09 Å (7 O), Sn at 2.25 Å (6 O)", "Bader_charge_e": 0.61}], "atoms_within_3.5_Å_of_the_moving_H_xyz": "H 0.00 0.00 0.00; O -0.07 -1.14 0.38; O -0.18 1.02 -0.70; In -1.59 -1.13 -1.05; O 0.55 0.54 2.29; Zn -1.05 2.16 0.59; In 1.89 0.68 -1.50; O 0.60 -1.10 -2.20; Ga -0.15 -1.27 2.25; O 2.52 -0.78 -0.07; Sn 1.40 -2.39 -0.79; O -2.50 0.90 1.20; O -2.74 0.56 -1.61; In -1.12 1.57 -2.73; In 2.71 0.01 2.12", "imaginary_wavenumber_cm⁻¹": 1006, "over_the_lowest_site_eV": {"r²SCAN": 1.22, "HSE06": 1.36, "DD-PBE0": 1.37, "HISS": 1.66, "HSE06, relaxed": 1.34}, "prefactor_from_r²SCAN's_lowest_site_THz": {"100 °C": 13000.0, "200 °C": 4600.0, "300 °C": 2500.0, "400 °C": 1700.0}, "share_of_the_network's_resistance_in_r²SCAN": {"100 °C": "0%", "400 °C": "2%"}, "sets_the_barrier_in": ["r²SCAN", "HISS"]}], "long-range_barrier_eV": {"r²SCAN": 1.23, "HSE06": 1.39, "DD-PBE0": 1.4, "HISS": 1.66, "HSE06, relaxed": 1.39}, "its_range_across_methods": {"eV": 0.43, "percent_of_their_mean": 31}, "that_barrier_plus_the_lowest_site's_formation_energy_eV": {"r²SCAN": -0.15, "HSE06": 0.01, "DD-PBE0": 0.35, "HISS": 0.38, "HSE06, relaxed": 0.06}, "level_(+1/−1)_between_the_lowest_forms,_with_H⁻_alone_at_−1,_from_the_conduction_edge_eV": {"r²SCAN": 1.21, "HSE06": 1.13, "DD-PBE0": 0.79, "HISS": 0.84, "HSE06, relaxed": 1.08}, "that_level_with_the_lower_of_H⁻_and_a_hydroxyl_beside_two_trapped_electrons_eV": {"r²SCAN": 0.73, "HSE06": 0.58, "DD-PBE0": 0.24, "HISS": 0.3, "HSE06, relaxed": 0.53}, "methods_agree_on_that_one's_sign": true, "diffusivity": {"100 °C": {"log10_of_D_in_cm²/s": {"r²SCAN": -16.8, "HSE06": -18.5, "DD-PBE0": -18.6, "HISS": -21.0, "HSE06, relaxed": -18.5}, "range_in_decades": 4.3, "log10_of_D_at_the_edge": "the same", "proton's_over_deuteron's_in_r²SCAN": 1.5}, "200 °C": {"log10_of_D_in_cm²/s": {"r²SCAN": -13.6, "HSE06": -14.8, "DD-PBE0": -14.8, "HISS": -16.7, "HSE06, relaxed": -14.8}, "range_in_decades": 3.1, "log10_of_D_at_the_edge": "the same", "proton's_over_deuteron's_in_r²SCAN": 1.4}, "300 °C": {"log10_of_D_in_cm²/s": {"r²SCAN": -11.5, "HSE06": -12.4, "DD-PBE0": -12.4, "HISS": -13.8, "HSE06, relaxed": -12.3}, "range_in_decades": 2.3, "log10_of_D_at_the_edge": "the same", "proton's_over_deuteron's_in_r²SCAN": 1.4}, "400 °C": {"log10_of_D_in_cm²/s": {"r²SCAN": -10.1, "HSE06": -10.7, "DD-PBE0": -10.7, "HISS": -11.9, "HSE06, relaxed": -10.6}, "range_in_decades": 1.8, "log10_of_D_at_the_edge": "the same", "proton's_over_deuteron's_in_r²SCAN": 1.3}}, "Arrhenius_fit_of_D": {"activation_energy_eV": {"r²SCAN": 1.11, "HSE06": 1.3, "DD-PBE0": 1.31, "HISS": 1.53, "HSE06, relaxed": 1.31}, "log10_of_D0_in_cm²/s": {"r²SCAN": -1.7, "HSE06": -0.9, "DD-PBE0": -0.9, "HISS": -0.4, "HSE06, relaxed": -0.8}}, "notes": ["The defect was undone at 60 minima of charge +1, and the film gained under 0.05 eV at each."], "run_times": ["rough r²SCAN relaxations of a search, in our DFT code, 66 runs (145 atoms): 46 to 346 s each on 4 vCPUs (AMD EPYC, Intel Xeon).", "rough r²SCAN searches for saddles, from guesses or nudged elastic bands, with their descents, in our DFT code, 359 runs (146 atoms): 77 to 3,199 s each on 4 vCPUs (AMD EPYC, AMD EPYC 9755, Intel Xeon).", "rough r²SCAN nudged elastic bands with twice the images, and their saddles and descents, in our DFT code, 2 runs (146 atoms): 598 to 722 s each on 8 vCPUs (AMD EPYC 9755).", "r²SCAN relaxation and single point, in our DFT code, 7 runs (146 atoms): 174 to 682 s each on 8 vCPUs (AMD EPYC, Intel Xeon).", "single points in HSE06, DD-PBE0, HISS, with the search for lower states, in our DFT code, 15 runs (146 atoms): 36 to 66 s each on one H100.", "HSE06 relaxation and single point, in our DFT code, 7 runs (146 atoms): 21 to 25 s each on one H100.", "the whole cell's rough r²SCAN force constants, by finite differences, in our DFT code, 15 runs (146 atoms): 102 to 140 s each on one H100.", "r²SCAN saddle search and single point, in our DFT code, 8 runs (146 atoms): 146 to 648 s each on 8 vCPUs (AMD EPYC, AMD EPYC 9755, Intel Xeon).", "HSE06 saddle search and single point, in our DFT code, 8 runs (146 atoms): 26 to 34 s each on one H100.", "the molecule H₂ in each method, in our DFT code (2 atoms): 61 s on one H200."]}